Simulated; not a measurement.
{"formula": "Mg3MnO2(BO3)2", "space_group": "C2/m", "property": "relaxed structure and formation energy", "method": {"name": "r²SCAN+U (U = 1.7 eV on Mn)", "program": "dft", "known_error": "On oxides and halides with a U in our tests, it missed measured formation enthalpies by 0.03 eV per atom and volumes by 1% on average. Its competing phases and elements may have used any of our builds. Put on one zero, their energies agreed within 0.13 meV per atom in nine of ten, but about one magnetic run in fifty ended in another state."}, "notes": ["A learned potential took the relaxation's first steps, and DFT finished it. No distortion of lower symmetry was looked for, except any that an order of spins or orbitals brings, so the crystal may be unstable against one.", "The hull is built from a list of measured and predicted phases of these elements, in the same method. Most of those were relaxed by a learned potential and then loosely by DFT, which in a few left the potential's cell as it was.", "The energies of the metals with a U, and of O₂, F₂ and Cl₂, each have a shift that is fitted to measured formation enthalpies.", "A label such as Mg1 counts that element's sites, in the structure's order.", "The formation energy is relative to hcp Mg, Mn's fitted energy, α-rhombohedral B and O₂'s fitted energy.", "Our list of phases has no other structure of this formula, so none was compared.", "In our tests on oxides, the gap in r²SCAN with a U missed measured ones by 0.5 eV on average, and was about as often too wide as too narrow.", "r²SCAN+U can choose the wrong magnetic order, or give one to a crystal that really has none."], "caution": "Some of these results are doubtful; see the notes after them.", "values": {"formation_energy_eV_per_atom": -2.75, "energy_above_hull_meV_per_atom": 0, "band_gap_eV": 1.75, "gap_is_direct": false, "least_direct_gap_eV": 1.86, "density_g_per_cm3": 3.52, "volume_Å3_per_atom": 9.35, "magnetic_order": "ferromagnetic", "kind_of_order_is_decided_in_this_method": false, "net_moment_μB_per_formula_unit": 3.0, "dimensions_of_bonding": 3, "is_polar": false, "nearest_neighbours_Å": {"B–O": 1.34, "Mn–O": 1.93, "Mg–O": 2.0}, "neighbours": {"Mg1 and Mg2": "6 O at 2.00 to 2.14 Å [MgO₆ octahedron, angles 79 to 101°]", "Mn": "6 O (2 at 1.93 and 4 at 1.94 Å) [MnO₆ octahedron, angles 79 to 101°]", "B": "3 O (1 at 1.34, 1 at 1.36 and 1 at 1.44 Å)", "O1": "2 Mn at 1.94 Å and 2 Mg at 2.06 and 2.14 Å", "O2": "1 B at 1.36 Å and 3 Mg (2 at 2.10 and 1 at 2.11 Å)", "O3": "1 B at 1.34 Å and 2 Mg at 2.00 Å", "O4": "1 B at 1.44 Å, 1 Mn at 1.93 Å and 2 Mg at 2.07 Å"}, "shortest_distances_of_other_pairs_Å": {"Mg–Mn": 3.0, "Mg–Mg": 3.0, "Mn–Mn": 3.0}, "lowest_mixture_of_other_formulas": [{"formula": "Mg2B2O5", "space_group": "P2_1/c", "share_of_atoms": 0.643, "formation_energy_eV_per_atom": -2.932, "structure_is_from": "the Materials Project"}, {"formula": "MgMnO3", "space_group": "R-3", "share_of_atoms": 0.357, "formation_energy_eV_per_atom": -2.39, "structure_is_from": "the Materials Project"}], "energy_above_that_mixture_meV_per_atom": -11}, "structure": {"cell": {"a": 16.804, "b": 3.001, "c": 5.189, "beta": 90.85}, "sites": [["Mg", "2a", 0, 0, 0], ["Mg", "4i", 0.1839, 0, 0.3351], ["Mn", "2d", 0, 0.5, 0.5], ["B", "4i", 0.352, 0, 0.1626], ["O", "4i", 0.0567, 0, 0.3537], ["O", "4i", 0.3088, 0, 0.3815], ["O", "4i", 0.3244, 0, 0.92], ["O", "4i", 0.4376, 0, 0.1851]], "relaxed_in": "r²SCAN+U (U = 1.7 eV on Mn)", "before_relaxation": {"source": "a guess, made by putting other elements into another crystal's structure, and relaxing or resizing it with learned potentials", "space_group": "C2/m", "cell": {"a": 16.806, "b": 3.007, "c": 5.166, "beta": 90.75}, "sites": [["Mg", "2a", 0, 0, 0], ["Mg", "4i", 0.1842, 0, 0.3347], ["Mn", "2d", 0, 0.5, 0.5], ["B", "4i", 0.3521, 0, 0.1633], ["O", "4i", 0.0567, 0, 0.355], ["O", "4i", 0.3089, 0, 0.3837], ["O", "4i", 0.3244, 0, 0.9202], ["O", "4i", 0.4378, 0, 0.1852]]}}, "notes_on_the_results": {"notes": ["Through its 6 O, Mg1 shares edges with 2 Mg and 4 Mn, and corners with 2 Mg (Mg–O–Mg 114°) and 4 B. Through its 6 O, Mg2 shares edges with 4 Mg, and corners with 1 Mg (Mg–O–Mg 114°), 2 Mn and 5 B. Through its 6 O, Mn shares edges with 4 Mg and 2 Mn, and corners with 4 Mg and 2 B. Through its 3 O, B shares corners with 7 Mg and 1 Mn.", "The relaxed crystal is itself among the listed phases, one built by analogy with a form of Mg₃PtB₂O₈.", "The magnetic order is undecided, since the lowest states are too close to rank with confidence.", "The gap depends on the order: in r²SCAN+U and on the same k-points, another state, with opposed spins and no net moment, has a gap that is 0.05 eV wider.", "Occupations of the d shells' natural orbitals, out of 1 for each spin, with U = 1.7 eV on Mn: Mn, majority 1.00 × 2, 0.99, 0.53, 0.52 and minority 0.32, 0.30, 0.11, 0.09, 0.08.", "The band gap is indirect, from Γ to a point near k = (0.06, 0.36, 0.02). Both edges of the gap belong to the majority spin. The least direct gap within one spin lies at the zone-boundary point k = (1, 0, −0.5). Here k is in the reciprocal axes of the conventional cell."]}, "run_times": {"relaxation_and_ground_state": ["The learned potential PET-OMat, first guess at the structure, which DFT may not use (14 atoms): 14 s on 4 vCPUs (AMD EPYC).", "r²SCAN+U single point, 7 runs (14 atoms): from 9 s (80 k-points, light settings) to 13 s (144 k-points, spin-polarised, light settings) on 4 vCPUs (AMD EPYC), summing to 83 s.", "r²SCAN+U single point, 9 runs (spin-polarised): from 4 s (28 atoms, 40 k-points, light settings) to 18 s (28 atoms, 168 k-points) on 16 vCPUs (AMD EPYC), summing to 87 s.", "r²SCAN+U relaxation (14 atoms, 80 k-points, spin-polarised, 6 steps): 9 s on 16 vCPUs (AMD EPYC).", "r²SCAN+U single point with band energies, 2 runs (14 atoms, 336 k-points, spin-polarised): 12 s (bands at 36 k-points) and 15 s (bands at 138 k-points) on 16 vCPUs (AMD EPYC).", "Together these used 39 vCPU-minutes."]}}